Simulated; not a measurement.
{"formula": "C13H9N3O", "space_group": "Cc", "property": "electric field gradients and quadrupole couplings", "method": {"name": "r²SCAN+rVV10", "program": "dft", "known_error": "In our tests on 74 crystals, 83 quadrupole couplings of various elements lay typically 10% from the measured ones, and within 25% four times in five, though small ones can be far off."}, "notes": ["The gradients are for atoms at rest. Vzz is the tensor's principal value of largest size. A coupling is the size of eQVzz/h, for the isotope's tabulated quadrupole moment Q (Stone, IAEA, INDC(NDS)-0833, 2021). A site's number counts its element's sites in the structure's order.", "Our tests had no ²H, and no ¹⁴N in a molecule. Where water or a CH₃, NH₃ or NH₄ group turns, a measured coupling is an average, and can be far smaller."], "caution": "Some of these results are doubtful; see the notes after them.", "values": {"sites": {"C1": {"Vzz_1e21_V_per_m2": 3.47, "asymmetry": 0.09}, "C2": {"Vzz_1e21_V_per_m2": -1.97, "asymmetry": 0.05}, "C3": {"Vzz_1e21_V_per_m2": 2.36, "asymmetry": 0.33}, "C4": {"Vzz_1e21_V_per_m2": 3.11, "asymmetry": 0.29}, "C5": {"Vzz_1e21_V_per_m2": 2.96, "asymmetry": 0.3}, "C6": {"Vzz_1e21_V_per_m2": 1.78, "asymmetry": 0.36}, "C7": {"Vzz_1e21_V_per_m2": -3.78, "asymmetry": 0.33}, "C8": {"Vzz_1e21_V_per_m2": 3.05, "asymmetry": 0.13}, "C9": {"Vzz_1e21_V_per_m2": -3.88, "asymmetry": 0.12}, "C10": {"Vzz_1e21_V_per_m2": 2.96, "asymmetry": 0.14}, "C11": {"Vzz_1e21_V_per_m2": -2.03, "asymmetry": 0.4}, "C12": {"Vzz_1e21_V_per_m2": 2.59, "asymmetry": 0.99}, "C13": {"Vzz_1e21_V_per_m2": 3.4, "asymmetry": 0.13}, "H1": {"Vzz_1e21_V_per_m2": 2.85, "asymmetry": 0.08, "isotope": "2H", "quadrupole_coupling_size_MHz": 0.197, "highest_NQR_line_MHz": 0.151}, "H2": {"Vzz_1e21_V_per_m2": 2.85, "asymmetry": 0.07, "isotope": "2H", "quadrupole_coupling_size_MHz": 0.197, "highest_NQR_line_MHz": 0.151}, "H3": {"Vzz_1e21_V_per_m2": 2.88, "asymmetry": 0.09, "isotope": "2H", "quadrupole_coupling_size_MHz": 0.199, "highest_NQR_line_MHz": 0.154}, "H4": {"Vzz_1e21_V_per_m2": 2.83, "asymmetry": 0.05, "isotope": "2H", "quadrupole_coupling_size_MHz": 0.195, "highest_NQR_line_MHz": 0.149}, "H5": {"Vzz_1e21_V_per_m2": 2.89, "asymmetry": 0.03, "isotope": "2H", "quadrupole_coupling_size_MHz": 0.2, "highest_NQR_line_MHz": 0.151}, "H6": {"Vzz_1e21_V_per_m2": 2.89, "asymmetry": 0.03, "isotope": "2H", "quadrupole_coupling_size_MHz": 0.199, "highest_NQR_line_MHz": 0.151}, "H7": {"Vzz_1e21_V_per_m2": 3.11, "asymmetry": 0.14, "isotope": "2H", "quadrupole_coupling_size_MHz": 0.215, "highest_NQR_line_MHz": 0.169}, "H8": {"Vzz_1e21_V_per_m2": 2.81, "asymmetry": 0.05, "isotope": "2H", "quadrupole_coupling_size_MHz": 0.194, "highest_NQR_line_MHz": 0.148}, "H9": {"Vzz_1e21_V_per_m2": 2.87, "asymmetry": 0.07, "isotope": "2H", "quadrupole_coupling_size_MHz": 0.198, "highest_NQR_line_MHz": 0.152}, "O": {"Vzz_1e21_V_per_m2": 14.2, "asymmetry": 0.47, "isotope": "17O", "quadrupole_coupling_size_MHz": 8.77, "highest_NQR_line_MHz": 2.53}, "N1": {"Vzz_1e21_V_per_m2": -9.89, "asymmetry": 0.13, "Vzz_axis": "at 59° to its shortest bond (to N)", "isotope": "14N", "quadrupole_coupling_size_MHz": 4.89, "highest_NQR_line_MHz": 3.82}, "N2": {"Vzz_1e21_V_per_m2": -11.1, "asymmetry": 0.4, "Vzz_axis": "at 61° to its shortest bond (to N)", "isotope": "14N", "quadrupole_coupling_size_MHz": 5.49, "highest_NQR_line_MHz": 4.67}, "N3": {"Vzz_1e21_V_per_m2": -6.76, "asymmetry": 0.23, "Vzz_axis": "towards a neighbouring C", "isotope": "14N", "quadrupole_coupling_size_MHz": 3.34, "highest_NQR_line_MHz": 2.7}}}, "structure": {"cell": {"a": 6.312, "b": 10.433, "c": 15.534, "beta": 90.27}, "sites": [["C", "4a", 0, -0.0066, 0], ["C", "4a", 0.0277, 0.0256, 0.7542], ["C", "4a", 0.0712, 0.251, 0.0385], ["C", "4a", 0.0708, 0.1543, 0.7727], ["C", "4a", 0.1658, 0.0714, 0.2827], ["C", "4a", 0.1783, 0.0273, 0.0467], ["C", "4a", 0.2169, 0.1568, 0.0649], ["C", "4a", 0.2492, 0.1854, 0.82], ["C", "4a", 0.3402, 0.4935, 0.7086], ["C", "4a", 0.3443, 0.0393, 0.3293], ["C", "4a", 0.3566, 0.4128, 0.4717], ["C", "4a", 0.3875, 0.0895, 0.8487], ["C", "4a", 0.3937, 0.2835, 0.4928], ["H", "4a", 0.1051, 0.3501, 0.0543], ["H", "4a", 0.1298, 0.1707, 0.2685], ["H", "4a", 0.2887, 0.0448, 0.5695], ["H", "4a", 0.2833, 0.2842, 0.837], ["H", "4a", 0.2806, 0.2123, 0.4714], ["H", "4a", 0.4518, 0.1122, 0.3526], ["H", "4a", 0.4836, 0.1265, 0.1244], ["H", "4a", 0.4678, 0.3938, 0.9846], ["H", "4a", 0.464, 0.2724, 0.2494], ["O", "4a", 0.3889, 0.1975, 0.1073], ["N", "4a", 0.0622, 0.3674, 0.3965], ["N", "4a", 0.184, 0.4553, 0.4237], ["N", "4a", 0.185, 0.468, 0.6726]], "relaxed_in": "r²SCAN+rVV10", "starting_structure": "a measured one from the Crystallography Open Database"}, "ground_state": {"method": "r²SCAN+rVV10", "program": "dft", "energy_above_hull_meV_per_atom": 294, "magnetic_order": "none"}, "notes_on_the_results": {"notes": ["By Löwdin's projections, N1's p orbital along the axis of Vzz holds 1.55 electrons, and the two across it 1.08 each on average; N2's p orbital along the axis of Vzz holds 1.57 electrons, and the two across it 1.06 each on average; N3's p orbital along the axis of Vzz holds 1.47 electrons, and the two across it 1.15 each on average. These counts move charge from anions to cations, so they compare only between sites with like neighbours, and to about 0.03 electron. In our tests such counts followed large changes of a gradient, but not always those of about 10%.", "Where the asymmetry is near 1, Vzz's sign and axis say little.", "The remaining notes are on the crystal's structure and ground state.", "Its volume ends 8% smaller than in the measured structure from which it began. The calculation leaves out thermal and zero-point expansion.", "In our tests on crystals of molecules, so narrow a gap in r²SCAN+rVV10 was typically 25 to 40% narrower than HSE06's, which may itself be too narrow."]}, "run_times": {"this_property": ["r²SCAN+rVV10 single point with electric field gradients (52 atoms, 72 k-points): 18 s on 16 vCPUs (AMD EPYC).", "r²SCAN+rVV10 single point (52 atoms, 72 k-points): 31 s on 16 vCPUs (AMD EPYC).", "Together these used 13 vCPU-minutes."]}}